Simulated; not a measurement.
{"formula": "Rb2U3ZrO12", "space_group": "R-3m", "property": "band gap", "method": {"name": "HSE06, without phonons or spin–orbit coupling, but for the values that name the coupling", "program": "dft", "known_error": "In our three tests on gaps that end in an empty f level, HSE06 without spin–orbit coupling lay 0 to 1.1 eV above the measured optical gap."}, "notes": ["The change that spin–orbit coupling makes to the gap is from HSE06 made self-consistent with it.", "Coordinates of k are in the reciprocal axes of the conventional cell."], "values": {"band_gap_eV": 3.75, "gap_type": "indirect, but nearly direct", "valence_top_at": "Γ", "conduction_bottom_at": "zone-boundary point k = (0, 0, 1.5)", "least_direct_gap_eV": 3.78, "least_direct_gap_at": "Γ", "band_gap_with_spin_orbit_eV": 3.21, "gap_type_with_spin_orbit": "indirect", "least_direct_gap_with_spin_orbit_eV": 3.27}, "structure": {"cell": {"a": 7.91, "c": 18.551}, "sites": [["Rb", "6c", 0, 0, 0.3723], ["U", "9d", 0.5, 0, 0.5], ["Zr", "3a", 0, 0, 0], ["O", "18h", 0.1277, 0.8723, 0.1905], ["O", "18h", 0.1263, 0.8737, 0.9369]], "relaxed_in": "r²SCAN", "starting_structure": "a calculated one from the Alexandria database"}, "ground_state": {"method": "r²SCAN", "program": "dft", "energy_above_hull_meV_per_atom": 44, "band_gap_eV": 2.12, "band_gap_with_spin_orbit_eV": 1.67, "magnetic_order": "none"}, "run_times": {"this_property": ["HSE06 single point with band energies, 2 runs (18 atoms): 42 s (16 k-points, bands at 1 k-point) and 3.6 min (3×3×3 k-mesh, bands at 5 k-points) on 16 vCPUs (Intel Xeon).", "HSE06+SOC single point with band energies (18 atoms, 16 k-points, bands at 1 k-point): 4.0 min on 32 vCPUs (Intel Xeon).", "Together these used 3.3 vCPU-hours."]}}